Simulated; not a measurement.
{"material": "amorphous Ge₄₁Se₅₉", "family": "infrared chalcogenide glasses", "design": {"base": "Ge", "second": "Se", "second_percent": 59, "third": null, "third_percent": 0, "fourth": null, "fourth_percent": 0}, "nominal_atomic_percent": {"Ge": 41.0, "Se": 59.0}, "method": "One cell of this glass, which learned potentials quenched from the melt and DFT then relaxed. One cell's values scatter about the glass's. The melts were cooled under a load, which was chosen to bring six trial glasses near their measured densities. So fast a quench leaves more disorder than a real glass has, and the composition may really crystallise or unmix. VASP then calculated the cells in r²SCAN+rVV10 at one k-point, without spin. A cell counts as relaxed if no force is over 0.15 eV/Å. A learned potential proposes how the ions follow a strain or a field, and directions in which it slides are pinned. That can leave one cell's modulus a fifth too high. The moduli are Voigt's averages, an upper bound. Neighbours are counted within 0.4 Å of the sum of their covalent radii but not across four-membered rings, and their means are over the atoms. The mean bond length averages each kind of bond's median. The formation energy is from the elements' crystals and molecules, whose runs had their own cutoff and k-meshes, with no correction. The electrons' responses are plain r²SCAN's. The spectrum is of independent electrons on a finer mesh, with the empty bands raised by HSE06's shift. Tauc's line is fitted where α is 100,000 to 400,000 per cm. The index is at 1550 nm, from that spectrum alone. The index leaves out the defects' absorption, below the Tauc gap or under 0.25 eV in r²SCAN. A nearly gapless cell's index can be a fifth from the others'.", "check_against_measurements": {"summary": "Against measurements on chalcogenide films and glasses, this method's mean error, and its root-mean-square error in a change, were: density 3% low and 4% (32 cases, and 1 with no value); Young's modulus 14% low and 20% (32 cases); index 7% high and 11% (18 cases); dielectric constant κ 4% high and 24% (8 cases, and 2 with no value); Tauc gap 22% low and 29% (27 cases). Over amorphous materials of all sorts, they were 1% high and 2% for 50 bond lengths, and 1% high and 13% for 53 coordination numbers. Between like materials the Tauc gap did no better than predicting no change. There were too few cases to judge dielectric constant κ. No formation energy or thermal conductivity was compared.", "properties": {"density": {"bar": "met", "least_change_taken_as_resolved": "10%"}, "Young's modulus": {"bar": "missed, with an error in a change of 20%, against a bar of 13% and 44% for predicting no change", "least_change_taken_as_resolved": "22%"}, "refractive index": {"bar": "missed, with an error in a change of 11%, against a bar of 3.5% and 22% for predicting no change", "least_change_taken_as_resolved": "13%"}, "mean bond length": {"bar": "missed, with an error in a change of 2.7% among films, against a bar of 2% and 22% for predicting no change", "least_change_taken_as_resolved": "4%"}, "mean coordination number": {"bar": "missed, with an error in a change of 13% (15% among films), against a bar of 10% and 69% for predicting no change", "least_change_taken_as_resolved": "17%"}}, "failed": {"Tauc gap, between like materials": "an error in a change of 29%, against a bar of 9% and 24% for predicting no change"}}, "atoms_in_the_cell": {"Ge": 41, "Se": 59}, "density_g_per_cm3": 4.533, "youngs_modulus_gpa": 22.603, "mean_coordination": 2.8, "mean_bond_length_angstrom": 2.425, "formation_energy_ev_per_atom": -0.174, "static_dielectric_constant": 13.75, "refractive_index": 2.895, "tauc_gap_ev": 1.288, "bulk_modulus_gpa": 19.542, "shear_modulus_gpa": 8.645, "electronic_dielectric_constant": 7.971, "hse06_gap_between_levels_at_gamma_ev": 1.441, "failures": [], "structure_from_the_learned_potential": {"cubic_cell_side_angstrom": 14.021, "positions_angstrom": {"Ge": [[3.91, 5.024, 3.826], [4.274, 13.34, 2.252], [12.801, 3.241, 12.963], [5.84, 8.051, 4.956], [2.273, 4.497, 8.515], [2.391, 6.313, 5.449], [10.571, 8.68, 11.658], [2.754, 12.628, 4.566], [12.979, 11.061, 12.274], [11.387, 3.867, 9.747], [12.898, 7.676, 4.61], [6.795, 12.48, 7.754], [13.638, 9.025, 13.518], [9.865, 11.852, 4.691], [12.619, 13.169, 2.607], [10.034, 0.899, 0.666], [7.612, 8.512, 13.788], [8.499, 3.004, 8.126], [13.921, 11.354, 9.981], [3.516, 0.473, 12.753], [13.58, 9.222, 1.984], [8.881, 2.813, 1.88], [10.207, 10.766, 8.75], [2.8, 12.442, 7.875], [2.815, 9.418, 11.456], [7.413, 10.304, 6.459], [13.67, 13.457, 6.275], [5.267, 2.637, 9.419], [1.674, 3.705, 12.129], [4.019, 8.601, 7.958], [1.554, 11.793, 0.27], [13.08, 6.156, 7.406], [5.287, 11.484, 13.835], [7.96, 4.542, 11.626], [2.06, 3.262, 1.733], [9.537, 1.457, 5.088], [12.314, 3.084, 2.807], [8.147, 1.927, 11.297], [2.418, 1.993, 5.591], [4.167, 5.924, 11.893], [7.03, 6.146, 1.663]], "Se": [[6.56, 8.086, 7.289], [9.416, 1.255, 9.38], [3.271, 5.48, 1.62], [3.857, 11.564, 11.899], [9.254, 0.193, 12.6], [6.419, 5.829, 4.024], [11.072, 8.633, 9.352], [1.051, 0.379, 4.221], [5.544, 7.477, 0.374], [1.899, 8.257, 13.332], [0.091, 2.151, 11.306], [5.775, 4.859, 10.241], [1.269, 9.364, 9.587], [4.632, 11.101, 8.542], [1.909, 5.615, 10.637], [3.545, 8.497, 4.949], [9.372, 13.584, 6.438], [3.99, 2.586, 3.687], [9.066, 4.994, 9.33], [7.053, 3.91, 0.779], [0.647, 11.233, 2.575], [9.826, 3.47, 6.279], [11.514, 9.025, 3.213], [2.944, 2.296, 9.125], [6.313, 2.722, 7.288], [0.37, 4.78, 13.851], [7.584, 10.874, 13.821], [4.665, 8.145, 10.665], [4.144, 10.879, 1.738], [0.397, 4.164, 7.124], [12.063, 7.332, 12.952], [5.978, 0.833, 10.728], [3.933, 14.015, 6.421], [1.299, 11.405, 6.358], [11.795, 1.309, 4.306], [10.465, 4.523, 2.453], [0.267, 3.983, 3.558], [7.083, 9.84, 4.087], [10.146, 12.89, 1.818], [11.566, 5.957, 5.549], [1.461, 13.205, 9.725], [10.812, 4.146, 12.216], [7.712, 1.707, 3.624], [10.624, 10.936, 12.344], [12.36, 11.903, 4.82], [8.339, 7.873, 11.625], [8.171, 11.57, 9.638], [13.477, 13.001, 13.379], [3.924, 5.696, 7.367], [9.829, 9.947, 6.484], [3.716, 3.04, 13.033], [12.602, 6.098, 9.686], [12.119, 12.262, 8.64], [0.542, 7.269, 2.966], [5.673, 13.861, 0.048], [13.95, 8.282, 6.711], [12.492, 1.679, 0.77], [8.978, 7.457, 1.432], [2.239, 0.055, 0.961]]}}, "structure_relaxed_by_dft": {"cubic_cell_side_angstrom": 14.091, "positions_angstrom": {"Ge": [[3.993, 5.103, 4.032], [4.267, 13.456, 2.256], [12.912, 3.251, 13.08], [5.847, 7.943, 5.15], [2.217, 4.52, 8.651], [2.36, 6.315, 5.517], [10.631, 8.714, 11.659], [2.774, 12.704, 4.591], [13.036, 11.136, 12.301], [11.446, 3.875, 9.768], [12.966, 7.699, 4.596], [6.908, 12.61, 7.729], [13.691, 9.075, 13.521], [9.903, 11.972, 4.687], [12.751, 13.225, 2.69], [10.259, 0.773, 0.624], [7.605, 8.559, 13.744], [8.525, 3.078, 8.183], [13.987, 11.411, 10.026], [3.493, 0.524, 12.796], [13.596, 9.245, 1.93], [8.991, 2.672, 1.608], [10.293, 10.83, 8.773], [2.784, 12.489, 7.937], [2.843, 9.477, 11.519], [7.431, 10.379, 6.525], [13.742, 13.524, 6.32], [5.311, 2.78, 9.681], [1.733, 3.772, 12.252], [3.996, 8.683, 8.04], [1.605, 11.838, 0.224], [13.109, 6.162, 7.428], [5.287, 11.551, 13.899], [8.149, 4.443, 11.922], [2.146, 3.315, 1.849], [9.529, 1.53, 5.021], [12.359, 3.092, 2.769], [8.28, 1.918, 11.381], [2.353, 2.031, 5.739], [4.219, 6.114, 12.122], [6.712, 5.994, 1.536]], "Se": [[6.543, 8.251, 7.502], [9.429, 1.252, 9.353], [3.442, 5.484, 1.747], [3.856, 11.623, 11.95], [9.462, 0.159, 12.586], [6.378, 5.744, 4.479], [11.201, 8.701, 9.355], [1.073, 0.404, 4.267], [5.456, 7.654, 14.057], [1.909, 8.34, 13.417], [0.18, 2.178, 11.437], [5.932, 4.944, 10.567], [1.293, 9.423, 9.66], [4.68, 11.207, 8.518], [1.89, 5.648, 10.731], [3.56, 8.463, 5.016], [9.442, 13.732, 6.433], [3.952, 2.654, 3.873], [9.176, 5.022, 9.364], [7.208, 3.365, 0.274], [0.564, 11.295, 2.51], [9.661, 3.569, 6.203], [11.546, 8.988, 3.163], [2.998, 2.345, 9.291], [6.272, 2.88, 7.512], [0.395, 4.806, 13.986], [7.569, 10.954, 13.788], [4.671, 8.197, 10.661], [4.149, 10.985, 1.771], [0.353, 4.14, 7.221], [12.138, 7.366, 12.941], [6.047, 0.915, 10.92], [3.893, 0.009, 6.513], [1.291, 11.463, 6.388], [11.815, 1.366, 4.327], [10.486, 4.459, 2.237], [0.222, 4.009, 3.577], [7.058, 9.736, 4.212], [10.383, 12.801, 1.754], [11.659, 5.939, 5.511], [1.463, 13.269, 9.79], [10.938, 4.176, 12.284], [7.797, 1.677, 3.415], [10.679, 10.97, 12.366], [12.412, 11.938, 4.858], [8.395, 7.963, 11.563], [8.277, 11.723, 9.632], [13.646, 13.108, 13.307], [3.838, 5.752, 7.498], [9.875, 10.055, 6.499], [3.748, 3.055, 13.199], [12.611, 6.148, 9.71], [12.216, 12.343, 8.666], [0.595, 7.381, 2.967], [5.651, 13.937, 0.038], [13.937, 8.313, 6.745], [12.685, 1.617, 0.784], [8.773, 7.484, 1.361], [2.211, 0.067, 0.946]]}}, "run_times": ["melt and quench on a learned NEP in LAMMPS, and an anneal on PET-MAD-S 1.6, 6 runs (100 atoms): 1,104 to 1,152 s each on 4 vCPUs (AMD EPYC).", "r²SCAN+rVV10 relaxation in VASP, 6 runs (100 atoms): 402 to 2,076 s each on 16 vCPUs (AMD EPYC, Intel Xeon).", "r²SCAN response to a field in VASP, 4 runs (100 atoms): 1,313 to 1,705 s each on 16 vCPUs (AMD EPYC).", "r²SCAN+rVV10 force constants in VASP, 4 runs (100 atoms): 468 to 787 s each on 16 vCPUs (AMD EPYC).", "r²SCAN+rVV10 elastic constants in VASP, 6 runs (100 atoms): 638 to 1,880 s each on 16 vCPUs (AMD EPYC, Intel Xeon).", "HSE06 levels in VASP, 4 runs (100 atoms): 142 to 211 s each on 16 vCPUs (AMD EPYC).", "r²SCAN optical spectrum in VASP, 4 runs (100 atoms): 346 to 645 s each on 16 vCPUs (AMD EPYC, Intel Xeon)."]}